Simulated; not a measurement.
{"formula": "Ag3AsS3", "space_group": "C2/c", "property": "refractive index and optical absorption", "method": {"name": "r²SCAN by independent particles, moved to HSE06's gap, without excitons, local fields, phonons or spin–orbit coupling", "program": "dft", "known_error": "In our tests on 54 crystals with direct gaps over 1.2 eV, it missed the refractive index measured below the gap by 3% on average, while Abbe numbers were about a quarter too high, and absorption near the edge was often only half the measured."}, "notes": ["Local fields, which are strong in a molecule or a molecular ion, would lower the index most along its bonds, and can halve the birefringence.", "The onsets share the error of HSE06's gap. In our tests on 80 compounds of Cu or Ag, HSE06 missed the measured gap by 0.35 eV on average, and was usually too narrow.", "Coordinates of k are in the reciprocal axes of the conventional cell.", "The remaining notes are on the crystal's structure and ground state.", "r²SCAN puts Cu's and Ag's filled d levels too high, so such a compound's gap is typically 0.6 to 1.1 eV too narrow, and can close."], "structure": {"cell": {"a": 12.019, "b": 6.366, "c": 16.974, "beta": 110.05}, "sites": [["Ag", "8f", 0.0639, 0.0848, 0.4386], ["Ag", "8f", 0.1377, 0.4587, 0.3651], ["Ag", "8f", 0.133, 0.0355, 0.7133], ["As", "8f", 0.1493, 0.4424, 0.0732], ["S", "8f", 0.0769, 0.3558, 0.1755], ["S", "8f", 0.1584, 0.1965, 0.5863], ["S", "8f", 0.1589, 0.1438, 0.8583]], "relaxed_in": "r²SCAN", "starting_structure": "a measured one from the Crystallography Open Database"}, "values": {"refractive_index_at_long_wavelengths": 2.65, "electronic_permittivity": 7.0, "refractive_index_at_589_nm": 2.89, "refractive_index_at_589_nm_by_polarisation": {"perpendicular to the ab plane": 2.75, "along a": 2.94, "along b": 2.98}, "birefringence_at_long_wavelengths": 0.151, "birefringence_at_589_nm": 0.233, "abbe_number": null, "onset_of_direct_absorption_at_1_per_μm_eV": 2.69, "onset_above_band_gap_eV": 0.06, "onset_of_direct_absorption_at_10_per_μm_eV": 3.01, "direct_absorption_at_589_nm_per_μm": 0, "efficiency_of_an_ideal_solar_cell_0.5_μm_thick_by_direct_absorption_percent": 8.6}, "measured": ["Measured on Ag3AsS3 (proustite, R3c): electronic permittivity 6.3 (along c, 295 K).", "Measured on Ag3AsS3 (R3c): refractive index 2.98 (single crystal, at 633 nm, light polarisation listed as parallel, [001] acoustic wave).", "Measured on Ag3AsS3 (proustite, R3c): refractive index 3.0877 (at 589 nm, in the basal plane, natural mineral).", "Measured on Ag3AsS3 (R3c): refractive index 2.7.", "Measured on Ag3AsS3 (proustite, R3c): refractive index 2.979 (in the basal plane).", "Measured on Ag3AsS3 (proustite, R3c): refractive index 3.019 (single crystal, at 632.8 nm, in the basal plane, 293 K).", "Measured on Ag3AsS3 (proustite, R3c): size of the birefringence 0.2 (approximate, over most of transmission band, negative uniaxial).", "Measured on Ag3AsS3 (proustite, R3c): size of the birefringence 0.295 (at 589 nm).", "Measured on Ag3AsS3 (R3c): size of the birefringence 0.21 (at 10600 nm)."], "ground_state": {"method": "r²SCAN", "program": "dft", "energy_above_hull_meV_per_atom": 0, "magnetic_order": "none"}, "notes_on_the_results": {"notes": ["Every transition is moved up by 0.67 eV, which makes the least direct gap 2.69 eV, as in HSE06. The band gap in HSE06 is 2.63 eV, and without phonons nothing is absorbed between the two.", "The transition across r²SCAN's least direct gap, at the zone-boundary point k = (0.5, 0.5, −0.5), is weak: its Kane energy 2|p|²/m is 0.81 eV, as a mean over polarisations. The first transition at that point whose mean Kane energy is 1 eV or more lies 1.31 eV higher.", "Some polarisation reaches 1 per μm at 2.69 eV, and at 2.86 eV all of them do, a spread of 0.17 eV. The first polarisation lies along a and the last perpendicular to the ab plane, 89° apart.", "Up to 10 eV, the mean ε₂, smoothed, has peaks of 8.4 at 4.2 eV, 8.3 at 5.1 eV and 6.8 at 8.2 eV.", "The mean index rises by 0.2764 from 656 to 486 nm, for an Abbe number of 6.8, which doesn't count, since the crystal absorbs at or near those wavelengths.", "Sunlight (AM1.5G) offers 4.7 mA/cm² above the band gap of 2.63 eV, of which a film 500 nm thick on a mirror, with no reflection at its front, absorbs 4.0 by direct transitions. With only the radiative loss of a perfect absorber with that gap, a film's efficiency would be 8.6%."]}, "run_times": {"this_property": ["HSE06 single point with band energies (28 atoms, 15 k-points, bands at 9 k-points): 96 s on 16 vCPUs (AMD EPYC).", "r²SCAN single point with independent-particle optics, 2 runs (28 atoms, 36 k-points): 32 s (1 k-point for the optics, 46 empty bands) and 15 min (115 empty bands) on 16 vCPUs (AMD EPYC).", "Together these used 4.6 vCPU-hours."]}}